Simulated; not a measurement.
{"formula": "AgAuSn2Te4", "space_group": "P2/m", "property": "Mössbauer parameters", "of": {"nucleus": "197Au"}, "method": {"name": "r²SCAN+rVV10", "program": "dft", "known_error": "Those of linear gold(I) were 11 to 38% too small, and those of square-planar gold(III) up to 1.9 mm/s off, most of all where the measured one is near zero."}, "notes": ["Spin–orbit coupling is left out, which can move the gradients at and beside Au, Sn and Te. In our tests it moved some heavy elements' by next to nothing, and Bi's in Bi₂Se₃ by over half."], "structure": {"cell": {"a": 7.294, "b": 4.253, "c": 7.389, "beta": 110.03}, "sites": [["Ag", "1a", 0, 0, 0], ["Au", "1f", 0, 0.5, 0.5], ["Sn", "1e", 0.5, 0.5, 0], ["Sn", "1g", 0.5, 0, 0.5], ["Te", "2m", 0.2341, 0, 0.742], ["Te", "2n", 0.2364, 0.5, 0.2465]], "relaxed_in": "r²SCAN+rVV10", "starting_structure": "a calculated one from the Alexandria database"}, "values": {"sites": {"Au": {"isomer_shift_mm_per_s": null, "quadrupole_splitting_mm_per_s": 0.21, "Vzz_1e21_V_per_m2": 1.97, "asymmetry": 0.35, "Vzz_axis": "at 61° to its shortest bond (to Te)"}}}, "ground_state": {"method": "r²SCAN+rVV10", "program": "dft", "energy_above_hull_meV_per_atom": 23, "magnetic_order": "none"}, "notes_on_the_results": {"notes": ["The parameters are for atoms at rest. Velocities are for the γ ray of 77.3 keV. The splitting has the sign of eQVzz, for the ground level's tabulated quadrupole moment Q of +547 mb (Stone, IAEA, INDC(NDS)-0833, 2021).", "At Au the isomer shift comes out as −0.25 mm/s.", "By Löwdin's projections in the DFT code, Au's d orbitals hold 9.73 electrons, and dxy + dx²−y² − (dxz + dyz)/2 − dz² is −0.01, with z along the axis of Vzz. These counts move charge from anions to cations, so they compare only between sites with like neighbours, and to about 0.03 electron. A positive imbalance makes Vzz more positive, but uneven p orbitals, which aren't counted, often outweigh it.", "The isomer shift is against a source in Pt, from the density at the nucleus by a straight line that is fitted to the measured shifts of 12 sites. It misses those by nearly a fifth of their range, so the shift isn't given as a value."]}, "run_times": {"this_property": ["r²SCAN+rVV10 single point with electric field gradients (8 atoms, 1,920 k-points): 41 s on 16 vCPUs (Intel Xeon).", "r²SCAN+rVV10 single point with electric field gradients on a coarser k-mesh as a check (8 atoms, 864 k-points): 4.7 min on 4 vCPUs (Intel Xeon).", "r²SCAN+rVV10 single point (8 atoms, 384 k-points): 18 s on 16 vCPUs (AMD EPYC).", "Together these used 35 vCPU-minutes."]}}